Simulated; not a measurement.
{"formula": "TlLuSe2", "space_group": "R-3m", "property": "electric field gradients and quadrupole couplings", "method": {"name": "r²SCAN+rVV10", "program": "dft", "known_error": "In our tests on 74 crystals, 83 quadrupole couplings of various elements lay typically 10% from the measured ones, and within 25% four times in five, though small ones can be far off."}, "notes": ["The gradients are for atoms at rest. Vzz is the tensor's principal value of largest size. A coupling is the size of eQVzz/h, for the isotope's tabulated quadrupole moment Q (Stone, IAEA, INDC(NDS)-0833, 2021).", "Spin–orbit coupling is left out, which can move the gradients at and beside Tl and Lu. In our tests it moved some heavy elements' by next to nothing, and Bi's in Bi₂Se₃ by over half.", "We haven't compared a gradient at Tl with measurement, so the known error doesn't cover it.", "The remaining notes are on the crystal's structure and ground state.", "The gap in r²SCAN+rVV10 is typically 20 to 30% too narrow, by our tests.", "With spin–orbit coupling a gap in r²SCAN+rVV10 is usually too narrow, so it needn't be nearer the real one than the gap without."], "structure": {"cell": {"a": 4.051, "c": 23.132}, "sites": [["Tl", "3a", 0, 0, 0], ["Lu", "3b", 0, 0, 0.5], ["Se", "6c", 0, 0, 0.234]], "relaxed_in": "r²SCAN+rVV10", "starting_structure": "a calculated one from the Materials Project"}, "values": {"sites": {"Tl": {"Vzz_1e21_V_per_m2": -7.01, "asymmetry": 0.0}, "Lu": {"Vzz_1e21_V_per_m2": 1.13, "asymmetry": 0.0, "Vzz_axis": "along c", "isotope": "175Lu", "quadrupole_coupling_size_MHz": 95.2, "highest_NQR_line_MHz": 20.4}, "Se": {"Vzz_1e21_V_per_m2": 2.63, "asymmetry": 0.0}}}, "ground_state": {"method": "r²SCAN+rVV10", "program": "dft", "energy_above_hull_meV_per_atom": 0, "magnetic_order": "none"}, "run_times": {"this_property": ["r²SCAN+rVV10 single point with electric field gradients (4 atoms, 392 k-points): 10 s on 4 vCPUs (AMD EPYC)."]}}